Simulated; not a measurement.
{"formula": "La3YSb2", "space_group": "Immm", "property": "relaxed structure and formation energy", "method": {"name": "r²SCAN+rVV10", "program": "dft", "known_error": "On compounds with a large volume per atom in our tests, it missed measured formation enthalpies by 0.06 eV per atom and volumes by 1.7% on average. Its competing phases and elements may have used any of our builds. Put on one zero, their energies agreed within 0.13 meV per atom in nine of ten, but about one magnetic run in fifty ended in another state."}, "notes": ["A learned potential took the relaxation's first steps, and DFT finished it. No distortion of lower symmetry was looked for, except any that an order of spins or orbitals brings, so the crystal may be unstable against one.", "The values with spin–orbit coupling rest on a further run, with no atom moved and the spins started along c. All the others leave it out.", "The hull is built from a list of measured and predicted phases of these elements, in the same method. Most of those were relaxed by a learned potential and then loosely by DFT, which in a few left the potential's cell as it was.", "In our tests the cohesive energies of 22 transition metals missed by 0.4 eV per atom on average, and a compound carries its elements' errors in proportion.", "The states at the Fermi level are averaged over about 0.1 eV.", "A label such as La1 counts that element's sites, in the structure's order.", "The formation energy is relative to double hcp La, hcp Y (ferromagnetic in r²SCAN+rVV10, unlike the real metal; the moments lower that metal by about 40 meV per Y atom) and rhombohedral Sb.", "Our list of phases has no other structure of this formula, so none was compared."], "caution": "Some of these results are doubtful; see the notes after them.", "values": {"formation_energy_eV_per_atom": -1.038, "energy_above_hull_meV_per_atom": 29, "cohesive_energy_eV_per_atom": 4.81, "band_gap_eV": 0.0, "states_at_fermi_level_per_eV_per_atom": 0.86, "unenhanced_sommerfeld_coefficient_mJ_per_K2_per_mol_of_atoms": 2.02, "density_g_per_cm3": 6.5, "volume_Å3_per_atom": 31.89, "magnetic_order": "ferromagnetic", "kind_of_order_is_decided_in_this_method": true, "net_moment_μB_per_formula_unit": 2.33, "formation_energy_with_spin_orbit_eV_per_atom": -1.04, "band_gap_with_spin_orbit_eV": 0.0, "states_at_fermi_level_with_spin_orbit_per_eV_per_atom": 0.85, "dimensions_of_bonding": 3, "is_polar": false, "nearest_neighbours_Å": {"La–Y": 3.27, "Y–Sb": 3.29, "La–Sb": 3.35}, "neighbours": {"La1": "4 Y at 3.27 Å, 4 Sb at 3.35 Å and 4 La at 3.93 Å [distorted cuboctahedron]", "La2": "5 Sb (1 at 3.35 and 4 at 3.38 Å), 6 La (2 at 3.93 and 4 at 4.13 Å) and 2 Y at 3.99 Å", "Y": "8 La (4 at 3.27 and 4 at 3.99 Å) and 4 Sb at 3.29 Å", "Sb": "2 Y at 3.29 Å and 7 La (3 at 3.35 and 4 at 3.38 Å)"}, "lowest_mixture_of_other_formulas": [{"formula": "La2Sb", "space_group": "I4/mmm", "share_of_atoms": 0.75, "formation_energy_eV_per_atom": -1.091, "structure_is_from": "the Materials Project"}, {"formula": "Y5Sb3", "space_group": "P6_3/mcm", "share_of_atoms": 0.222, "formation_energy_eV_per_atom": -1.117, "structure_is_from": "the Materials Project"}, {"formula": "Y", "share_of_atoms": 0.028}], "energy_above_that_mixture_meV_per_atom": 29}, "structure": {"cell": {"a": 4.528, "b": 4.723, "c": 17.898}, "sites": [["La", "2a", 0, 0, 0], ["La", "4j", 0.5, 0, 0.1797], ["Y", "2c", 0.5, 0.5, 0], ["Sb", "4j", 0.5, 0, 0.367]], "relaxed_in": "r²SCAN+rVV10", "before_relaxation": {"source": "a calculated one from the Alexandria database", "space_group": "Immm", "cell": {"a": 4.545, "b": 4.764, "c": 17.75}, "sites": [["La", "2a", 0, 0, 0], ["La", "4j", 0.5, 0, 0.1774], ["Y", "2c", 0.5, 0.5, 0], ["Sb", "4j", 0.5, 0, 0.3654]]}}, "notes_on_the_results": {"notes": ["DFT often gives a metal weak moments that the real one lacks, so this one's may not be real."]}, "run_times": {"relaxation_and_ground_state": ["The learned potential PET-MAD, first guess at the structure, which DFT may not use (6 atoms): 11 s on 4 vCPUs (AMD EPYC).", "r²SCAN+rVV10 single point, 7 runs (6 atoms): from 9 s (48 k-points, spin-polarised) to 57 s (243 k-points, spin-polarised, light settings) on 4 vCPUs (AMD EPYC), summing to 3.0 min.", "r²SCAN+rVV10 single point, 9 runs (spin-polarised): from 17 s (12 atoms, 144 k-points, light settings) to 43 s (12 atoms, 256 k-points) on 16 vCPUs (AMD EPYC), summing to 4.5 min.", "r²SCAN+rVV10 relaxation, 2 runs (spin-polarised): 20 s (6 atoms, 240 k-points, 5 steps) and 29 s (12 atoms, 112 k-points, 4 steps) on 16 vCPUs (AMD EPYC).", "r²SCAN+rVV10 single point with band energies (6 atoms, 512 k-points, bands at 220 k-points, spin-polarised): 33 s on 16 vCPUs (AMD EPYC).", "r²SCAN+rVV10 single point with density of states (6 atoms, 144 k-points, 1,152-point k-mesh for the density of states, spin-polarised): 14 s on 16 vCPUs (AMD EPYC).", "r²SCAN+rVV10+SOC single point with density of states (6 atoms, 144 k-points, 1,152-point k-mesh for the density of states): 46 s on 16 vCPUs (AMD EPYC).", "Together these used 2.1 vCPU-hours."]}}